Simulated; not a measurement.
{"formula": "Sr3In4Pb", "space_group": "Cmcm", "property": "surface energy and work function", "of": {"face": "(0 1 0)", "termination": "2 Sr, with 2 In at 0.26 Å beneath it as cut"}, "method": {"name": "r²SCAN on a slab", "program": "dft", "known_error": "In our r²SCAN tests, work functions were 0.2 eV too low on average and up to 0.7 (37 faces of 16 crystals), and five elements' mean surface energies within 21% of measurement; compounds' are untested."}, "notes": ["The surface stress is rough: in our test on one face of a metal, it went from 0.8 to 1.9 N/m with the mesh and the thickness.", "The cut breaks 14.1 Sr–In (3.55 to 3.76 Å), 11.7 Sr–Sr (4.21 to 4.42 Å), 2.3 In–In (2.97 Å) and 2.3 Sr–Pb (3.48 Å) bonds per nm², for the two new faces together.", "The slab is bare and stoichiometric. A learned potential (PET-OMat) chose its cut and starting positions, from which r²SCAN relaxed it. A reconstruction may have been missed, and no other thickness was tried.", "The values leave out spin–orbit coupling."], "values": {"surface_energy_J_per_m2": 0.5, "work_function_eV": 2.87, "tensile_surface_stress_averaged_over_directions_N_per_m": 0.8, "outer_atoms_move_out_from_slab_middle_A": {"Sr": 0.0}}, "structure": {"cell": {"a": 5.126, "b": 11.876, "c": 16.624}, "sites": [["Sr", "4c", 0, 0.1365, 0.25], ["Sr", "8f", 0, 0.4071, 0.1079], ["In", "8f", 0, 0.115, 0.0347], ["In", "8f", 0, 0.2941, 0.5968], ["Pb", "4c", 0, 0.8438, 0.25]], "relaxed_in": "r²SCAN", "starting_structure": "a calculated one from the Materials Project", "slab": {"atoms": 32, "thickness_A": 11.9, "surface_cell": {"a": 5.13, "b": 16.62, "gamma": 90.0}}}, "ground_state": {"method": "r²SCAN", "program": "dft", "energy_above_hull_meV_per_atom": 14, "magnetic_order": "none"}, "run_times": {"this_property": ["The learned potential PET-OMat, first guess at the structure, which DFT may not use (16 atoms): 7 s on 4 vCPUs (Intel Xeon).", "The learned potential PET-OMat, screening and relaxations of candidate slabs, 3 runs (at most 112 atoms): from 26 s (1 face) to 4.6 min (14 faces) on 16 vCPUs, summing to 5.6 min.", "r²SCAN relaxation in a fixed cell, 4 runs (cell with vacuum, 5 steps): from 43 s (32 atoms, 24 k-points) to 74 s (64 atoms, 12 k-points) on 16 vCPUs (AMD EPYC), summing to 3.9 min.", "r²SCAN single point, 8 runs: from 23 s (16 atoms, 484 k-points) to 1.9 min (16 atoms, 520 k-points) on 16 vCPUs (AMD EPYC), summing to 7.4 min.", "Together these used 4.5 vCPU-hours.", "These runs were for 4 cuts of its faces together."]}}